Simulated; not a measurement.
{"formula": "C7H14O6", "space_group": "C2", "property": "electric field gradients and quadrupole couplings", "method": {"name": "r²SCAN+rVV10", "program": "dft", "known_error": "In our tests on 74 crystals, 83 quadrupole couplings of various elements lay typically 10% from the measured ones, and within 25% four times in five, though small ones can be far off."}, "notes": ["The gradients are for atoms at rest. Vzz is the tensor's principal value of largest size. A coupling is the size of eQVzz/h, for the isotope's tabulated quadrupole moment Q (Stone, IAEA, INDC(NDS)-0833, 2021). A site's number counts its element's sites in the structure's order.", "Our tests had no ²H. Where water or a CH₃, NH₃ or NH₄ group turns, a measured coupling is an average, and can be far smaller.", "The remaining notes are on the crystal's structure and ground state.", "In a crystal of molecules, the gap in r²SCAN+rVV10 was typically 35 to 45% narrower than by G₀W₀ in our tests."], "caution": "Some of these results are doubtful; see the notes after them.", "structure": {"cell": {"a": 14.75, "b": 5.422, "c": 10.393, "beta": 100.26}, "sites": [["C", "4c", 0.0114, 0, 0.2055], ["C", "4c", 0.034, 0.794, 0.7284], ["C", "4c", 0.0626, 0.1642, 0.8697], ["C", "4c", 0.0966, 0.913, 0.6441], ["C", "4c", 0.1681, 0.0784, 0.7277], ["C", "4c", 0.2014, 0.5366, 0.1002], ["C", "4c", 0.2275, 0.2093, 0.641], ["H", "4c", 0.0301, 0.4734, 0.3247], ["H", "4c", 0.031, 0.3235, 0.9086], ["H", "4c", 0.0525, 0.9194, 0.1376], ["H", "4c", 0.055, 0.0341, 0.5725], ["H", "4c", 0.076, 0.6785, 0.802], ["H", "4c", 0.1034, 0.0624, 0.9513], ["H", "4c", 0.1027, 0.6967, 0.4962], ["H", "4c", 0.1299, 0.0639, 0.3165], ["H", "4c", 0.1422, 0.5234, 0.1504], ["H", "4c", 0.1842, 0.2511, 0.5464], ["H", "4c", 0.1874, 0.4363, 0.0081], ["H", "4c", 0.214, 0.73, 0.0806], ["H", "4c", 0.219, 0.5811, 0.3763], ["H", "4c", 0.2242, 0.5578, 0.6769], ["O", "4c", 0.0348, 0.6468, 0.3499], ["O", "4c", 0.0691, 0.1464, 0.3], ["O", "4c", 0.1213, 0.2636, 0.7873], ["O", "4c", 0.1431, 0.7385, 0.5793], ["O", "4c", 0.2194, 0.9246, 0.8229], ["O", "4c", 0.2299, 0.9261, 0.3017]], "relaxed_in": "r²SCAN+rVV10", "starting_structure": "a measured one from the Crystallography Open Database"}, "values": {"sites": {"C1": {"Vzz_1e21_V_per_m2": 3.32, "asymmetry": 0.03}, "C2": {"Vzz_1e21_V_per_m2": 3.92, "asymmetry": 0.14}, "C3": {"Vzz_1e21_V_per_m2": 3.72, "asymmetry": 0.16}, "C4": {"Vzz_1e21_V_per_m2": 3.35, "asymmetry": 0.21}, "C5": {"Vzz_1e21_V_per_m2": -3.54, "asymmetry": 0.87}, "C6": {"Vzz_1e21_V_per_m2": 4.28, "asymmetry": 0.11}, "C7": {"Vzz_1e21_V_per_m2": 3.53, "asymmetry": 0.38}, "H1": {"Vzz_1e21_V_per_m2": 3.64, "asymmetry": 0.16, "isotope": "2H", "quadrupole_coupling_size_MHz": 0.252, "highest_NQR_line_MHz": 0.199}, "H2": {"Vzz_1e21_V_per_m2": 2.73, "asymmetry": 0.08, "isotope": "2H", "quadrupole_coupling_size_MHz": 0.189, "highest_NQR_line_MHz": 0.145}, "H3": {"Vzz_1e21_V_per_m2": 2.62, "asymmetry": 0.05, "isotope": "2H", "quadrupole_coupling_size_MHz": 0.181, "highest_NQR_line_MHz": 0.138}, "H4": {"Vzz_1e21_V_per_m2": 2.61, "asymmetry": 0.04, "isotope": "2H", "quadrupole_coupling_size_MHz": 0.18, "highest_NQR_line_MHz": 0.137}, "H5": {"Vzz_1e21_V_per_m2": 2.63, "asymmetry": 0.07, "isotope": "2H", "quadrupole_coupling_size_MHz": 0.182, "highest_NQR_line_MHz": 0.14}, "H6": {"Vzz_1e21_V_per_m2": 2.64, "asymmetry": 0.07, "isotope": "2H", "quadrupole_coupling_size_MHz": 0.182, "highest_NQR_line_MHz": 0.14}, "H7": {"Vzz_1e21_V_per_m2": 3.18, "asymmetry": 0.2, "isotope": "2H", "quadrupole_coupling_size_MHz": 0.22, "highest_NQR_line_MHz": 0.176}, "H8": {"Vzz_1e21_V_per_m2": 3.05, "asymmetry": 0.18, "isotope": "2H", "quadrupole_coupling_size_MHz": 0.211, "highest_NQR_line_MHz": 0.167}, "H9": {"Vzz_1e21_V_per_m2": 2.67, "asymmetry": 0.09, "isotope": "2H", "quadrupole_coupling_size_MHz": 0.185, "highest_NQR_line_MHz": 0.143}, "H10": {"Vzz_1e21_V_per_m2": 2.66, "asymmetry": 0.08, "isotope": "2H", "quadrupole_coupling_size_MHz": 0.184, "highest_NQR_line_MHz": 0.142}, "H11": {"Vzz_1e21_V_per_m2": 2.76, "asymmetry": 0.09, "isotope": "2H", "quadrupole_coupling_size_MHz": 0.191, "highest_NQR_line_MHz": 0.148}, "H12": {"Vzz_1e21_V_per_m2": 2.73, "asymmetry": 0.1, "isotope": "2H", "quadrupole_coupling_size_MHz": 0.189, "highest_NQR_line_MHz": 0.146}, "H13": {"Vzz_1e21_V_per_m2": 2.74, "asymmetry": 0.05, "isotope": "2H", "quadrupole_coupling_size_MHz": 0.189, "highest_NQR_line_MHz": 0.144}, "H14": {"Vzz_1e21_V_per_m2": 3.32, "asymmetry": 0.17, "isotope": "2H", "quadrupole_coupling_size_MHz": 0.23, "highest_NQR_line_MHz": 0.182}, "O1": {"Vzz_1e21_V_per_m2": -16.6, "asymmetry": 0.93, "Vzz_axis": "at 89° to the line to its nearest atom, an H", "isotope": "17O", "quadrupole_coupling_size_MHz": 10.3, "highest_NQR_line_MHz": 2.75}, "O2": {"Vzz_1e21_V_per_m2": -16.2, "asymmetry": 0.91, "Vzz_axis": "at 88° to the line to its nearest atom, an H", "isotope": "17O", "quadrupole_coupling_size_MHz": 10.0, "highest_NQR_line_MHz": 2.7}, "O3": {"Vzz_1e21_V_per_m2": 17.9, "asymmetry": 0.95, "Vzz_axis": "at 36° to its shortest bond (to C)", "isotope": "17O", "quadrupole_coupling_size_MHz": 11.1, "highest_NQR_line_MHz": 2.95}, "O4": {"Vzz_1e21_V_per_m2": -16.2, "asymmetry": 0.93, "Vzz_axis": "at 89° to the line to its nearest atom, an H", "isotope": "17O", "quadrupole_coupling_size_MHz": 10.0, "highest_NQR_line_MHz": 2.69}, "O5": {"Vzz_1e21_V_per_m2": 18.2, "asymmetry": 0.93, "Vzz_axis": "at 34° to its shortest bond (to C)", "isotope": "17O", "quadrupole_coupling_size_MHz": 11.3, "highest_NQR_line_MHz": 3.01}, "O6": {"Vzz_1e21_V_per_m2": -16.0, "asymmetry": 0.96, "Vzz_axis": "at 86° to the line to its nearest atom, an H", "isotope": "17O", "quadrupole_coupling_size_MHz": 9.92, "highest_NQR_line_MHz": 2.64}}}, "ground_state": {"method": "r²SCAN+rVV10", "program": "dft", "energy_above_hull_meV_per_atom": 217, "magnetic_order": "none"}, "notes_on_the_results": {"notes": ["By Löwdin's projections, O1's p orbital along the axis of Vzz holds 1.92 electrons, and the two across it 1.50 each on average; O3's p orbital along the axis of Vzz holds 1.25 electrons, and the two across it 1.75 each on average; O5's p orbital along the axis of Vzz holds 1.25 electrons, and the two across it 1.75 each on average. These counts move charge from anions to cations, so they compare only between sites with like neighbours, and to about 0.03 electron. In our tests such counts followed large changes of a gradient, but not always those of about 10%.", "Where the asymmetry is near 1, Vzz's sign and axis say little.", "The remaining notes are on the crystal's structure and ground state.", "Its volume ends 6% smaller than in the measured structure from which it began. The calculation leaves out thermal and zero-point expansion."]}, "run_times": {"this_property": ["r²SCAN+rVV10 single point with electric field gradients (54 atoms, 108 k-points): 38 s on 16 vCPUs (AMD EPYC).", "r²SCAN+rVV10 single point (54 atoms, 108 k-points): 41 s on 16 vCPUs (AMD EPYC).", "Together these used 21 vCPU-minutes."]}}